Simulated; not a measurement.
{"formula": "Cs2TlPu3O12", "space_group": "C2/m", "property": "Bader charges", "method": {"name": "r²SCAN+U (U = 1 eV on Pu), with Bader's analysis of the density", "program": "our DFT code", "known_error": "In our tests on over 100 crystals, our DFT code's and VASP's mean charges of an element differed by 0.01 e in the median, and by about 0.3 e at most, in perchlorates, where our DFT code's match a calculation with all the electrons."}, "notes": ["Sites are numbered by element in the order of the structure's list, and are given only where an element's atoms differ by 0.05 e or more.", "A Bader charge is not an oxidation state: in a salt it's usually smaller, and in an alloy it also counts how the atoms share the space.", "Our own script averages the atoms' charges, and gives any maximum of the density on a bond between two like atoms of a non-metal or metalloid to those atoms.", "The values leave out spin–orbit coupling.", "The remaining notes are on the crystal's structure and ground state.", "r²SCAN+U can choose the wrong magnetic order, or give one to a crystal that really has none.", "With a U, an order of the f orbitals can distort a crystal far more than it really does."], "caution": "The crystal's structure or ground state is in some doubt; see the notes after the results.", "values": {"mean_charges_e": {"Cs": 0.92, "Tl": 1.61, "Pu": 2.75, "O": -0.97}, "charges_of_unlike_sites_e": {"Pu1": 2.8, "Pu2": 2.72, "O1": -1.02, "O2": -1.11, "O3": -0.88, "O4": -0.98}, "mean_basin_volumes_Å3": {"Cs": 38.2, "Tl": 17.5, "Pu": 14.0, "O": 15.8}}, "structure": {"cell": {"a": 12.531, "b": 7.957, "c": 7.736, "beta": 122.46}, "sites": [["Cs", "4i", 0.367, 0, 0.6133], ["Tl", "2a", 0, 0, 0], ["Pu", "2c", 0, 0, 0.5], ["Pu", "4e", 0.25, 0.25, 0], ["O", "4i", 0.0724, 0, 0.3003], ["O", "4i", 0.2313, 0, 0.0889], ["O", "8j", 0.1111, 0.311, 0.9957], ["O", "8j", 0.1231, 0.1713, 0.6577]], "relaxed_in": "r²SCAN+U (U = 1 eV on Pu)", "starting_structure": "a calculated one from the Alexandria database"}, "ground_state": {"method": "r²SCAN+U", "program": "our DFT code", "energy_above_hull_meV_per_atom": 44, "magnetic_order": "ferromagnetic", "kind_of_order_is_decided_in_this_method": false}, "notes_on_the_results": {"notes": ["The remaining notes are on the crystal's structure and ground state.", "The crystal's relaxation moved far from the starting structure.", "The crystal's relaxation began in space group R-3m with 18 atoms in the primitive cell, and didn't keep that symmetry.", "The ground state's moments on plutonium are the spins alone, without the orbital moments that spin–orbit coupling brings. The real moments on plutonium, and their order, may be quite different, or they may vanish.", "The magnetic order is undecided, since the lowest states are too close to rank with confidence.", "The gap depends on the order: in r²SCAN+U and on the same k-points, another state, with opposed spins and no net moment, has a gap that is 0.19 eV wider."]}, "run_times": {"this_property": ["Our DFT code, r²SCAN+U single point with Bader charges (18 atoms, 144 k-points, spin-polarised): 91 s on 16 vCPUs (Intel Xeon)."]}}